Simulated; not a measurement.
{"property": "migration barrier of a dopant or an impurity", "host": "Si3N4", "host_structure": "β-phase", "guest": "Cr", "defect": "interstitial Cr", "charge": 2, "unpaired_electrons": 4, "choice_of_charge": "A rough first look in r²SCAN tried the charges +3, +2, +1 and 0. This one was taken as the lowest of those over part of the gap. It needn't be the stable one at a given Fermi level.", "definition": "The highest point of the lowest path that was found on which the guest can travel without end in at least one direction, counted from the defect's lowest form (a form is a relaxed local minimum), at a fixed charge and spin. As for diffusion in equilibrium, the path needn't pass through that form, though a guest that starts there has to get out of it first. The guest may take a host atom's site while that atom stays beside it (within 3.3 Å for the lowest form, unless the path has a lower one, and about 4.3 Å on the way, or 0.3 Å more in the larger cell). It leaves out the energy to form the defect, and any trapping at others.", "method": "Plane-wave PAW DFT in our DFT code, on the host's r²SCAN lattice, with the supercell fixed and all atoms free. Forms were relaxed from many starts and joined by climbing-image elastic bands, in r²SCAN at 420 eV, in 126 sites with one mean-value k-point. The search then went on from its low forms and hops in 280 sites with the Γ point. In all it took 69 relaxations and 44 bands in r²SCAN. r²SCAN's barrier is from single points on the deciding structures, at 520 eV with one mean-value k-point. HSE06's adds to each of those the change from r²SCAN to HSE06 in the 126-site cell, where both relaxed the forms and the bands. HSE06 had no search of its own. The number of unpaired electrons was held, and a path on which it changes could be lower. A charged cell has a uniform background, and no correction, which would nearly cancel in a barrier. There is no zero-point, thermal, spin–orbit or added dispersion term.", "known_errors": "Against measured barriers of interstitials, r²SCAN missed 13 in covalent semiconductors, mostly silicon, by 0.11 eV on average (at worst 0.75 too low); 5 of H, Li and He in TiO₂, SnO₂ and In₂O₃ by 0.42 eV on average (at worst 1.15 too low); and 10 loosely measured ones, most in nitrides, by 0.43 eV on average (at worst 1.15 too low). HSE06 did about as well. None was of a halogen or in HfO₂, ZrO₂ or Al₂O₃, and a measured barrier can include trapping or be along a harder direction. The search can miss a lower form or path. A second one, with other random starts and twice the effort, moved 3 of 97 barriers by over 0.1 eV. VASP, on the same structures, came within 0.02 eV of 18 r²SCAN barriers of closed-shell defects in hosts with a gap, on average, and 0.11 at worst.", "migration_barrier_eV": {"r2SCAN": 0.34, "HSE06": 0.36}, "r2SCAN_barrier_is_for_travel": "along [0 0 1]", "directions": {"about": "These are r²SCAN's as relaxed, and those by extent count from form A. Directions and planes are in the conventional cell, and stand for their equivalents, which together may span more dimensions than one path does. All but the lowest had a lighter search, and so are upper bounds.", "r2SCAN_barriers_by_extent_of_travel_eV": {"along [0 0 1]": 0.34}}, "path": {"about": "Structures and energies here are r²SCAN's as relaxed, before the final single points, and energies count from form A. A letter stands for all of a form's copies by symmetry, and a hop may be taken either way. Up to five of the lowest forms are listed, with those on the path. Other atoms than those named may lie well off their sites.", "forms": {"A": {"r2SCAN_energy_eV": 0.0, "is": "Cr between the sites. Nearest to the guest are 6 N at 2.32 to 2.51 Å and at least 6 Si at 2.82 to 2.87 Å."}, "B": {"r2SCAN_energy_eV": 4.02, "is": "Cr between the sites. Nearest to the guest are 5 N at 2.00 to 2.10 Å and 5 Si at 2.30 to 2.41 Å."}}, "hops": [{"hop": 1, "between": ["A", "A"], "largest_moves": "Cr by 1.5 Å", "r2SCAN_energies_along_it_eV": [0.0, 0.12, 0.34, 0.12, 0.0], "is_the_highest": true, "its_moments_or_occupations_change_on_the_way": true}], "a_sequence_of_hops_that_repeats": [1], "at_the_highest_saddle": "Nearest to the guest are 2 N at 2.17 to 2.19 Å, 3 N at 2.47 to 2.49 Å and 1 Si at 2.56 Å."}, "r2SCAN_as_relaxed_by_sites_in_the_supercell_eV": {"126": 0.34, "280": 0.34, "126, for the larger cell's form and saddle": 0.34}, "structures": {"about": "The cells are the host's r²SCAN ones. The atoms are those within 4.5 Å of the guest, in Å from it, as r²SCAN relaxed them. The saddle needn't lie beside the lowest form.", "space_group": "P6_3/m (176)", "conventional_cell_ang": [[7.605, 0.0, 0.0], [-3.803, 6.587, 0.0], [0.0, 0.0, 2.906]], "supercell_ang": [[0.0, 0.0, 14.528], [15.211, 0.0, 0.0], [-7.606, 13.173, 0.0]], "lowest_form": ["Cr 0.00 0.00 0.00", "N -0.92 2.01 0.70", "N 0.91 -2.01 -0.70", "N 2.22 -0.17 0.70", "N -2.22 0.17 -0.71", "N -1.37 -1.97 0.73", "N 1.37 1.97 -0.73", "Si -2.46 1.15 0.75", "Si 2.46 -1.14 -0.76", "Si 0.20 -2.73 0.76", "Si -0.20 2.73 -0.76", "Si 2.26 1.60 0.74", "Si -2.26 -1.60 -0.74", "N 0.99 -2.17 2.18", "N -0.99 2.17 -2.19", "N -2.39 0.19 2.18", "N 2.39 -0.19 -2.19", "N 1.40 1.99 2.18", "N -1.40 -1.99 -2.19", "Si 2.39 -1.15 2.19", "Si -2.39 1.15 -2.20", "Si -0.19 2.67 2.20", "Si 0.18 -2.67 -2.20", "Si -2.24 -1.54 2.20", "Si 2.24 1.54 -2.21", "N -1.01 2.15 3.62", "N 1.00 -2.15 -3.63", "N 2.37 -0.20 3.63", "N -2.37 0.20 -3.63", "N -1.38 -1.98 3.64", "N 1.38 1.98 -3.64", "N 3.80 -2.19 -0.72", "N -3.80 2.19 0.71", "N 0.00 -4.42 0.71", "N 0.00 4.42 -0.72", "N 3.84 2.21 0.72", "N -3.84 -2.21 -0.72"], "highest_saddle": ["Cr 0.00 0.00 0.00", "N -1.14 1.85 0.00", "N 2.15 -0.42 0.00", "N -1.41 -2.03 0.00", "N 1.18 1.67 1.42", "N 1.18 1.67 -1.42", "Si 2.17 1.38 0.00", "Si -2.67 0.95 0.00", "N -2.53 0.01 1.45", "N -2.53 0.01 -1.45", "N 0.88 -2.37 1.45", "N 0.88 -2.37 -1.45", "Si -0.37 2.50 1.48", "Si -0.37 2.50 -1.48", "Si 0.11 -2.93 0.00", "Si 2.32 -1.40 1.48", "Si 2.32 -1.40 -1.48", "Si -2.35 -1.72 1.47", "Si -2.35 -1.72 -1.47", "N -1.16 1.96 2.91", "N -1.16 1.96 -2.91", "N 2.26 -0.43 2.91", "N 2.26 -0.43 -2.91", "Si 2.07 1.28 2.92", "Si 2.07 1.28 -2.92", "N -1.50 -2.16 2.91", "N -1.50 -2.16 -2.91", "Si -2.58 0.95 2.92", "Si -2.58 0.95 -2.92", "Si 0.08 -2.89 2.92", "Si 0.08 -2.89 -2.92", "N 3.72 2.00 0.00", "N -0.14 4.18 1.44", "N -0.14 4.18 -1.44", "N -3.98 2.01 0.00"]}, "warnings_in_any_run_including_those_set_aside": {"cutoff_below_recommended": "The cutoff of 420 eV is below the recommended 500 eV.", "changed_orbitals": "An atom's p, d or f electrons moved to other orbitals or atoms between two SCF runs.", "changed_spin": "The magnetic moment of an atom or the cell changed by 1.1 Bohr magnetons between two SCF runs.", "neb_electronic_states": "The barrier may be based on energies from two different electronic states.", "neb_end_point": "The first end point is at least 0.151 eV higher than another geometry on the same side of the energy maximum, so the barrier from this end point is underestimated."}, "run_times": ["a first look at one charge, with several r²SCAN relaxations side by side, in our DFT code (127 atoms): 755 s on 16 vCPUs (AMD EPYC).", "a stretch of the search, which is many r²SCAN relaxations and elastic bands, in our DFT code, 5 runs (127 to 281 atoms): 294 to 6,643 s each on 16 vCPUs (AMD EPYC).", "r²SCAN single point, in our DFT code, 4 runs (127 atoms): 20 to 47 s each on 16 vCPUs (AMD EPYC).", "r²SCAN single point, at the higher cutoff and on the finer mesh, in our DFT code, 2 runs (281 atoms): 93 to 109 s each on 16 vCPUs (AMD EPYC).", "relaxations in r²SCAN and then in HSE06, in our DFT code (127 atoms): 239 s on 16 vCPUs (AMD EPYC).", "elastic bands in r²SCAN and then in HSE06, with their ends' relaxations, in our DFT code (127 atoms): 943 s on 16 vCPUs (AMD EPYC).", "HSE06 single point, in our DFT code (127 atoms): 162 s on 16 vCPUs (AMD EPYC)."]}